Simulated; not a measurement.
{"formula": "C14H18CoN12O8", "space_group": "P-1", "property": "effective masses", "method": {"name": "r²SCAN+rVV10 without spin–orbit coupling or phonons, as the bare bands' conductivity masses, averaged over each edge's carriers at 300 K", "program": "The DFT code and BoltzTraP2 26.3.1", "known_error": "We have no test on magnets or on bands as narrow as its electrons' and holes', whose masses depend strongly on the functional, and whose real carriers often hop as small polarons."}, "notes": ["A carrier's mass is the harmonic mean over directions.", "The distance to the next band is the least at one k-point, among the states within 0.1 eV of the edge.", "A density-of-states mass is that of one band with both spins which would hold as many carriers.", "The moments are held in their order, which a real crystal may have lost at 300 K. Another order, even of nearly the same energy, can halve or double a heavy mass.", "Values are capped at 50 mₑ. A heavier mass is only rough, and the interpolation's noise can make it far too light.", "Coordinates of k are in the reciprocal axes of the conventional cell.", "The remaining notes are on the crystal's structure and ground state.", "Without a U, the gap in r²SCAN+rVV10 of a compound with moments on an open d shell can be several times too narrow.", "r²SCAN+rVV10 can choose the wrong magnetic order, or give one to a crystal that really has none."], "caution": "Some of these results are doubtful; see the notes after them.", "structure": {"cell": {"a": 7.023, "b": 8.617, "c": 9.116, "alpha": 71.99, "beta": 81.67, "gamma": 88.61}, "sites": [["Co", "1a", 0, 0, 0], ["C", "2i", 0.0375, 0.8809, 0.3424], ["C", "2i", 0.0891, 0.7807, 0.4812], ["C", "2i", 0.1625, 0.6998, 0.2191], ["C", "2i", 0.209, 0.5982, 0.3607], ["C", "2i", 0.2947, 0.4403, 0.3732], ["C", "2i", 0.3247, 0.8606, 0.8216], ["C", "2i", 0.4622, 0.1159, 0.2464], ["O", "2i", 0.1118, 0.1956, 0.0468], ["O", "2i", 0.23, 0.7429, 0.8127], ["O", "2i", 0.2634, 0.9692, 0.881], ["O", "2i", 0.3026, 0.4136, 0.8086], ["N", "2i", 0.0753, 0.8406, 0.211], ["N", "2i", 0.1735, 0.6389, 0.4917], ["N", "2i", 0.3197, 0.3731, 0.2587], ["N", "2i", 0.3532, 0.3421, 0.505], ["N", "2i", 0.395, 0.2322, 0.3264], ["N", "2i", 0.4175, 0.2107, 0.4734], ["H", "2i", 0.0369, 0.006, 0.6657], ["H", "2i", 0.0028, 0.2437, 0.0975], ["H", "2i", 0.0603, 0.8122, 0.5884], ["H", "2i", 0.1808, 0.2828, 0.9559], ["H", "2i", 0.1946, 0.6663, 0.113], ["H", "2i", 0.28, 0.5286, 0.795], ["H", "2i", 0.3068, 0.3995, 0.7062], ["H", "2i", 0.3747, 0.1281, 0.1541], ["H", "2i", 0.4429, -0.0058, 0.3306]], "relaxed_in": "r²SCAN+rVV10", "starting_structure": "a measured one from the Crystallography Open Database"}, "values": {"electron_mass_mₑ": 20, "electron_masses_by_direction_mₑ": {"at 13° from [01−1]": 9.2, "at 9° from [011]": 27, "normal to the bc plane": "over 50"}, "electron_density_of_states_mass_mₑ": 9.1, "effective_density_of_conduction_states_at_300_K_per_cm3": 6.9e+20, "conduction_bottom_at": "zone-boundary point k = (0.5, 0, 0.5)", "distance_to_the_next_conduction_band_of_its_spin_eV": 0.05, "distance_to_the_conduction_bottom_of_the_other_spin_eV": 0.05, "hole_mass_mₑ": "over 50", "hole_masses_by_direction_mₑ": {"at 4° from c": "over 50", "at 4° from the normal to the bc plane": "over 50", "normal to the ac plane": "over 50"}, "hole_density_of_states_mass_mₑ": 15, "effective_density_of_valence_states_at_300_K_per_cm3": 1.5e+21, "valence_top_at": "zone-boundary point k = (0.5, 0, 0)", "distance_to_the_next_valence_band_of_its_spin_eV": 0.03, "distance_to_the_valence_top_of_the_other_spin_eV": 0.37}, "ground_state": {"method": "r²SCAN+rVV10", "program": "dft", "energy_above_hull_meV_per_atom": 236, "magnetic_order": "ferromagnetic", "kind_of_order_is_decided_in_this_method": false}, "notes_on_the_results": {"notes": ["Electrons, whose edge lies at the zone-boundary point k = (0.5, 0, 0.5): 9.16 mₑ at 13° from [01−1], 26.9 at 9° from [011] and 300 normal to the bc plane, with a harmonic mean of 20.0. Their density-of-states mass, that of one band with both spins which would hold as many carriers as all their valleys do, is 9.11 mₑ. At the edge's own wavevector, the next band of its spin lies 0.45 eV higher. Among the states within 0.1 eV of the edge, that vertical distance falls to about 0.05 eV. The other spin's edge lies about 0.05 eV higher.", "The valence band comes within 0.02 eV of its top at the zone-boundary point k = (0.5, 0, 0.5) too.", "Holes, whose edge lies at the zone-boundary point k = (0.5, 0, 0): 140 mₑ at 4° from c, 400 at 4° from the normal to the bc plane and 1600 normal to the ac plane, with a harmonic mean of 290. Their band comes within 0.02 eV of that edge at the zone-boundary point k = (0.5, 0, 0.5), where the gap counts as direct. Their density-of-states mass, that of one band with both spins which would hold as many carriers as all their valleys do, is 15.4 mₑ. At the edge's own wavevector, the next band of its spin lies 0.04 eV lower. Among the states within 0.1 eV of the edge, that vertical distance falls to about 0.03 eV. The other spin's edge lies about 0.37 eV lower.", "HSE06 puts the conduction bottom at zone-boundary point k = (0, 0, 0.5), so the electrons' masses may differ from these.", "HSE06 puts the valence top at zone-boundary point k = (0.5, −0.5, 0), so the holes' masses may differ from these.", "The gap of these bands, 1.48 eV, is well under HSE06's, 3.22, but HSE06 can overstate the gaps of such compounds, so either may be the nearer.", "The remaining notes are on the crystal's structure and ground state.", "Its volume ends 7% smaller than in the measured structure from which it began. The calculation leaves out thermal and zero-point expansion.", "The magnetic order is undecided, since the lowest states are too close to rank with confidence. The spins lie 7.0 Å or more apart and hardly couple, so they would be paramagnetic at all but the lowest temperatures."]}, "run_times": {"this_property": ["r²SCAN+rVV10 single point with band energies, 5 runs (53 atoms, 96 k-points, spin-polarised): from 94 s (bands at 62 k-points) to 3.4 min (bands at 320 k-points) on 16 vCPUs (AMD EPYC), summing to 11 min.", "BoltzTraP2, band interpolation and Boltzmann transport (53 atoms, 8 bands, 342 irreducible k-points): 5 s on 4 vCPUs (Intel Xeon).", "Together these used 3.1 vCPU-hours."]}}